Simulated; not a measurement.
{"formula": "Cu2ZnSiSe2S2", "space_group": "Fmm2", "property": "spin–orbit splittings at the band edges", "method": {"name": "r²SCAN with spin–orbit coupling", "program": "dft", "known_error": "In our tests on 11 semiconductors with no atom heavier than tellurium, r²SCAN's split-off energies were typically 5% under the measured ones (in Carrier and Wei, arXiv:cond-mat/0403409), while its gaps are usually too narrow, and its spin splittings have had only one test against measurement (Sakano et al., arXiv:1205.3005)."}, "notes": ["The bands, and so the gap, were made self-consistent with spin–orbit coupling, with no atom moved.", "Coordinates of k are in the reciprocal axes of the conventional cell.", "The remaining notes are on the crystal's structure and ground state.", "r²SCAN puts Cu's and Ag's filled d levels too high, so such a compound's gap is typically 0.6 to 1.1 eV too narrow, and can close."], "structure": {"cell": {"a": 7.534, "b": 7.653, "c": 10.79}, "sites": [["Cu", "8b", 0.25, 0.25, 0], ["Zn", "4a", 0, 0, 0.23], ["Si", "4a", 0, 0, 0.7315], ["Se", "8c", 0, 0.2376, 0.8604], ["S", "8d", 0.232, 0, 0.6123]], "relaxed_in": "r²SCAN", "starting_structure": "a calculated one from the Open Quantum Materials Database"}, "values": {"r²SCAN_gap_without_the_coupling_eV": 1.21, "r²SCAN_gap_with_the_coupling_eV": 1.2, "valence_top_at": "near k = (0, 0.01, 0)", "conduction_bottom_at": "near k = (0, 0.01, 0)", "valence_spin_splitting_meV": 2, "valence_spin_splitting_coefficient_α_eV_Å": 0.07, "conduction_spin_splitting_meV": 2, "conduction_spin_splitting_coefficient_α_eV_Å": 0.22}, "ground_state": {"method": "r²SCAN", "program": "dft", "energy_above_hull_meV_per_atom": 14, "magnetic_order": "none"}, "notes_on_the_results": {"notes": ["Without the coupling, neither edge is a threefold level that lies clear of the other bands, so no split-off energy is given.", "Spins at the valence edge: the band's two branches lie 1.6 meV apart. The edge lies 0.013 Å⁻¹ from Γ, where time reversal makes them meet, and under 1 meV higher than the band there. Near Γ they part by 2αk, with a linear coefficient α of 0.07 eV Å along [0 1 0] and next to nothing across it. The spins turn the opposite way to k as k goes round the point, in Dresselhaus's pattern. Their component along any one axis makes up at most 84% of their squared length, with each direction of k weighted by its splitting squared.", "Spins at the conduction edge: the band's two branches lie 1.9 meV apart. The edge lies 0.004 Å⁻¹ from Γ, where time reversal makes them meet, and under 1 meV lower than the band there. Near Γ they part by 2αk, with a linear coefficient α of 0.22 eV Å along [0 1 0], 0.07 along [1 0 0], and next to nothing at right angles to both. The spins keep mostly to one axis, along [1 0 0]. Their component along it makes up 90% of their squared length, with each direction of k weighted by its splitting squared."]}, "run_times": {"this_property": ["r²SCAN+SOC single point with band energies (8 atoms, 75 k-points, with a search for the band edges): 54 s on 16 vCPUs (AMD EPYC)."]}}